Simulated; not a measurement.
{"formula": "CsSnF3", "space_group": "Pnma", "property": "Mössbauer parameters", "of": {"nucleus": "119Sn"}, "method": {"name": "r²SCAN", "program": "dft", "known_error": "In our tests its isomer shifts missed 27 measured ones by 0.12 mm/s on average, and its splittings were typically a quarter off, and too large for tin(II)."}, "notes": ["The parameters are for atoms at rest. Velocities are for the γ ray of 23.87 keV. The splitting has the sign of eQVzz, for the excited level's tabulated quadrupole moment Q of −132 mb (Stone, IAEA, INDC(NDS)-0833, 2021).", "The isomer shift is against CaSnO₃ or SnO₂, from the density at the nucleus by a straight line that is fitted to the measured shifts of 27 sites. How well it ranks similar crystals hasn't been tested.", "Spin–orbit coupling is left out, which can move the gradients at and beside Sn. In our tests it moved some heavy elements' by next to nothing, and Bi's in Bi₂Se₃ by over half.", "The remaining notes are on the crystal's structure and ground state.", "The gap of a halide in r²SCAN is typically 25 to 35% too narrow, by our tests."], "structure": {"cell": {"a": 6.824, "b": 4.467, "c": 14.676}, "sites": [["Cs", "4c", 0.0408, 0.25, 0.1453], ["Sn", "4c", 0.451, 0.25, 0.8873], ["F", "4c", 0.0965, 0.25, 0.3663], ["F", "4c", 0.1879, 0.25, 0.9522], ["F", "4c", 0.2936, 0.25, 0.7688]], "relaxed_in": "r²SCAN", "starting_structure": "a measured one from the Crystallography Open Database"}, "values": {"sites": {"Sn": {"isomer_shift_mm_per_s": 3.05, "quadrupole_splitting_mm_per_s": 2.28, "Vzz_1e21_V_per_m2": -27.3, "asymmetry": 0.2, "Vzz_axis": "at 46° to its shortest bond (to F)"}}}, "ground_state": {"method": "r²SCAN", "program": "dft", "energy_above_hull_meV_per_atom": 10, "magnetic_order": "none"}, "notes_on_the_results": {"notes": ["By Löwdin's projections, Sn's valence shell holds 1.62 s and 1.22 p electrons, of which the p orbital along the axis of Vzz holds 0.58 electrons, and the two across it 0.32 each on average. These counts move charge from anions to cations, so they compare only between sites with like neighbours, and to about 0.03 electron. In our tests such counts followed large changes of a gradient, but not always those of about 10%. In a few test crystals an s electron was worth about +3.6 mm/s of shift, and a p electron −0.4.", "The remaining notes are on the crystal's structure and ground state.", "The crystal's relaxation began in space group P2_1/c with 20 atoms in the primitive cell, and ended within 0.03 Å of the higher symmetry of space group Pnma."]}, "run_times": {"this_property": ["r²SCAN single point with electric field gradients (20 atoms, 84 k-points): 8 s on 16 vCPUs (AMD EPYC).", "r²SCAN single point (20 atoms, 84 k-points): 13 s on 16 vCPUs (AMD EPYC).", "Together these used 5.6 vCPU-minutes."]}}